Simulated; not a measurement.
{"formula": "CoO2", "space_group": "Pnnm", "property": "Bader charges", "method": {"name": "r²SCAN+U (U = 2.3 eV on Co), with Bader's analysis of the density", "program": "our DFT code", "known_error": "In our tests on over 100 crystals, our DFT code's and VASP's mean charges of an element differed by 0.01 e in the median, and by about 0.3 e at most, in perchlorates, where our DFT code's match a calculation with all the electrons."}, "notes": ["A Bader charge is not an oxidation state: in a salt it's usually smaller, and in an alloy it also counts how the atoms share the space.", "Our own script averages the atoms' charges, and gives any maximum of the density on a bond between two like atoms of a non-metal or metalloid to those atoms.", "Electrons between the atoms, as in an electride, count as an atom's unless the density has a maximum there.", "The remaining notes are on the crystal's structure and ground state.", "r²SCAN+U can choose the wrong magnetic order, or give one to a crystal that really has none."], "caution": "The crystal's structure or ground state is in some doubt; see the notes after the results.", "values": {"mean_charges_e": {"Co": 1.61, "O": -0.81}, "mean_basin_volumes_Å3": {"Co": 6.7, "O": 9.2}}, "structure": {"cell": {"a": 3.951, "b": 4.491, "c": 2.824}, "sites": [["Co", "2a", 0, 0, 0], ["O", "4g", 0.241, 0.3546, 0]], "relaxed_in": "r²SCAN+U (U = 2.3 eV on Co)", "starting_structure": "a calculated one from the Open Quantum Materials Database"}, "ground_state": {"method": "r²SCAN+U", "program": "our DFT code", "energy_above_hull_meV_per_atom": 128, "magnetic_order": "ferromagnetic"}, "notes_on_the_results": {"notes": ["The remaining notes are on the crystal's structure and ground state.", "The crystal's relaxation began in space group P4_2/mnm with 6 atoms in the primitive cell, and didn't keep that symmetry.", "The crystal comes out as a metal with its U, which suits insulators: a U favours moments, and an order of charges or orbitals that would open a gap can be missed."]}, "run_times": {"this_property": ["Our DFT code, r²SCAN+U single point with Bader charges (12 atoms, 900 k-points, spin-polarised): 63 s on 16 vCPUs (Intel Xeon)."]}}